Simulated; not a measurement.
{"subject": "Diffusion of one Os adatom on Ta(100)", "series": ["Adatoms on Ta(100), in which the adatom changes", "Os adatoms on metals' bcc (100) faces, in which the substrate's metal changes"], "substrate": "The cell has Ta₉₆ and one adatom, in 13.18 × 13.18 Å at 90°, and is 23.7 Å high. It was cut from the bcc crystal (a = 3.294 Å in r²SCAN+rVV10), and its lowest 32 atoms are held. The clean slab was relaxed in each semilocal method, also from one random shake, which found nothing lower by over 0.02 eV. No other reconstruction was tried, whatever the real face does.", "method": {"r²SCAN+rVV10": "Plane-wave PAW in the DFT code, with a cutoff of 570 eV (the middle of a smooth one), 3 × 3 k-points centred on Γ, Gaussian smearing of 0.15 eV extrapolated to zero, and a dipole correction. Spin is collinear, with a free moment. Each site and saddle is converged to 0.03 eV/Å on DFT's own forces, and each saddle's DFT curvature along its path is negative or nearly zero, unless a doubt says otherwise. Forces had an SCF tolerance of 1e-6 eV an atom, which is looser than the default. Each energy had the default, and the program's search for lower electronic states.", "PBEsol": "Converged in the same way at its own lattice constant (-0.4%), with a cutoff of 420 eV. Its points began at r²SCAN+rVV10's, and it had no search of its own for other sites or paths.", "RPBE": "Converged in the same way at its own lattice constant (+1.4%), with a cutoff of 420 eV. Its points began at r²SCAN+rVV10's, and it had no search of its own for other sites or paths.", "search": "The learned potential PET-MAD-S v1.6.0 and then PET-OMat-S v1.0.0, corrected to this case's 20 r²SCAN+rVV10 points, proposed the structures. From 5 unlike places it found 1 site and traced 1 path between sites, and 2 exchanges with one surface atom, of which DFT followed the lowest if it came within about 0.6 eV of the hops. Every energy here is DFT's, but which sites a saddle joins, and the stability of each point in other directions, rest on that corrected potential.", "left_out": "The energies have no zero-point or thermal part, and no spin–orbit coupling. The cell is neutral, and the surface has no defects but those named."}, "known_errors": ["Against 87 measured barriers on flat faces, mostly of metals, r²SCAN+rVV10's median error is 26% (0.08 eV), more often too high than too low, which misses our mark of 20%. Between cases that share an adatom or a substrate and differ by over 0.1 eV, it has the right order in 169 of 186 pairs, with a mean error of 47% of the mean difference. The measurements have errors too, and those of different laboratories sometimes differ severalfold. On the 67 that all three have, the median errors are 25% in r²SCAN+rVV10, 26% in PBEsol and 19% in RPBE.", "Against 26 measured adsorption energies of metal atoms, nearly all on metals, r²SCAN+rVV10's median error is 26% (0.53 eV; always guessing the measured median gives 15%), and it binds too strongly in 21. That misses our mark of 10%.", "A harder search from other starts, begun on another potential, was made for 24 random cases of this sort. It changed none of 31 barriers by over 0.03 eV, and 2 more had a value in only one of the searches. Rearranged structures are only met by chance, and it met one over 0.1 eV below the usual search's lowest in 1 of those cases. In one its lowest site was 1.6 eV (20%) higher.", "In 15 random cases on flat metals, two more layers with a finer k-mesh and more vacuum changed barriers by a mean of 0.01 eV (2% of their mean size) and at most 0.03 eV, and adsorption energies by a mean of 0.04 eV (1% or less of their mean size) and at most 0.14 eV. In 1 case the larger cell gave no barrier. In one more the two cells' lowest sites were unlike structures, 2.8 eV apart.", "In 11 random cases on flat metals, a wider cell changed barriers by a mean of 0.01 eV (3% of their mean size) and at most 0.07 eV, and adsorption energies by a mean of 0.04 eV (1% of their mean size) and at most 0.11 eV. In one more the two cells' lowest sites were unlike structures, 1.1 eV apart."], "meanings": "An adsorption energy is from the clean slab and the free atom, and is negative where the atom binds. A barrier for hopping is the highest saddle on the lowest route that was found from the adatom's lowest site to a copy of it, less that site's energy. A structure counts as rearranged, and not as a site, if an atom of the slab has left its place, or if the adatom lies over 2 Å below where it would touch the slab from above (by covalent radii). In an exchange the adatom takes a surface atom's place, and that atom becomes the adatom. Its barrier also counts from the lowest site.", "doubts": ["Some of these results are doubtful; see the notes after them."], "energies_eV": {"barrier for hopping, in the easiest direction": {"r²SCAN+rVV10": 2.011, "PBEsol": 2.001, "RPBE": 2.021}, "barrier for exchange with a surface atom": {"r²SCAN+rVV10": 2.212, "PBEsol": 2.141, "RPBE": 2.155}, "adsorption energy": {"r²SCAN+rVV10": -9.15, "PBEsol": -9.956, "RPBE": -8.352}, "energy after an exchange, from the adatom's lowest site": {"r²SCAN+rVV10": 1.087}}, "agreement_between_methods": ["The barrier for hopping spans 0.020 eV among these 3 methods, or 1% of their mean size.", "The adsorption energy spans 1.604 eV among these 3 methods, or 18% of their mean size.", "Of the easiest hop and exchange, the easiest hop is lower in r²SCAN+rVV10, PBEsol and RPBE.", "They agree on the sign of each energy that more than one of them gives."], "rates_per_second": {"about": "At 25, 100, 250 and 400 °C, for crossing one copy of that saddle from the site that its barrier counts from, by transition-state theory with no tunnelling or recrossing. Every method takes r²SCAN+rVV10's prefactors, which treat the adatom alone, on a held slab, as a quantum harmonic oscillator. The prefactors haven't been checked against measurements, and an error of 0.1 eV in a barrier changes a rate 49-fold at 25 °C and 5.6-fold at 400 °C.", "hopping, in the easiest direction": {"prefactor": "2.5e12, 2.5e12, 2.5e12, 2.5e12 (from vibrations of 3.3, 3.3 and 4.7 THz at the site, and 4.1 and 5.1 THz across the saddle)", "r²SCAN+rVV10": "2.6e-22, 1.7e-15, 1.1e-7, 2.2e-3", "PBEsol": "3.8e-22, 2.4e-15, 1.3e-7, 2.6e-3", "RPBE": "1.7e-22, 1.3e-15, 8.5e-8, 1.9e-3", "fastest_over_slowest": "2.2, 1.9, 1.6, 1.4"}, "exchange with a surface atom": {"prefactor": "2.5e12, 2.5e12, 2.5e12, 2.5e12 (assumed to be that for hopping in the easiest direction, so these rates may be tenfold off or more)", "r²SCAN+rVV10": "1.0e-25, 3.3e-18, 1.2e-9, 6.9e-5", "PBEsol": "1.6e-24, 3.0e-17, 5.9e-9, 2.3e-4", "RPBE": "9.4e-25, 2.0e-17, 4.4e-9, 1.8e-4", "fastest_over_slowest": "16, 9.1, 4.8, 3.4"}}, "routes_in_r²SCAN+rVV10": {"barrier for hopping, in the easiest direction": "Routes of this height span the whole plane. On the corrected potential one of them has 1 move, of 3.3 Å, and advances by (3.3, 0.0) Å.", "barrier for exchange with a surface atom": "On the corrected potential the Ta atom that is pushed out ends 4.4 Å from where the adatom was."}, "sites_and_saddles_in_r²SCAN+rVV10": {"lowest site": {"place": "a fourfold hollow", "nearest_neighbours_A": "4 Ta at 2.56, 1 Ta at 3.02", "height_over_the_clean_slab's_outermost_atom_A": 1.44, "most_displaced_atom_of_the_slab": "Ta, by 0.18 Å", "adatom's_Bader_charge_e": -1.39, "adatom's_Hirshfeld_moment_muB": 0.0, "change_in_the_work_function_eV": -0.06, "atoms_around_the_adatom_A": "Os 0.00 0.00 0.00; Ta -1.55 -1.55 -1.34; Ta 1.55 -1.55 -1.34; Ta -1.55 1.55 -1.33; Ta 1.55 1.55 -1.33; Ta 0.00 0.00 -3.02"}, "saddle of the hop": {"energy_over_the_lowest_site_eV": 2.011, "place": "a bridge", "nearest_neighbours_A": "2 Ta at 2.37, 1 Ta at 2.64, 1 Ta at 2.65", "height_over_the_clean_slab's_outermost_atom_A": 0.87, "most_displaced_atom_of_the_slab": "Ta, by 0.69 Å", "adatom's_Bader_charge_e": -1.44, "adatom's_Hirshfeld_moment_muB": 0.23, "cell's_moment_muB": 1.34, "change_in_the_work_function_eV": 0.19, "adatom's_rough_share_of_the_motion_along_the_path": 0.82, "atoms_around_the_adatom_A": "Os 0.00 0.00 0.00; Ta -0.01 2.29 -0.61; Ta -0.01 -2.29 -0.61; Ta 1.52 0.00 -2.15; Ta -1.55 0.00 -2.15; Ta 3.16 1.69 -0.83; Ta 3.16 -1.69 -0.83; Ta -3.19 -1.69 -0.83; Ta -3.20 1.69 -0.83"}, "saddle of the exchange": {"energy_over_the_lowest_site_eV": 2.212, "nearest_neighbours_A": "1 Ta at 2.42, 1 Ta at 2.58, 2 Ta at 2.60", "height_over_the_clean_slab's_outermost_atom_A": 0.51, "most_displaced_atom_of_the_slab": "Ta, by 1.46 Å, with its neighbours 1 Os at 2.58, 1 Ta at 2.65, 2 Ta at 2.74 Å", "adatom's_Bader_charge_e": -1.55, "adatom's_Hirshfeld_moment_muB": 0.0, "change_in_the_work_function_eV": 0.13, "adatom's_rough_share_of_the_motion_along_the_path": 0.57, "atoms_around_the_adatom_A": "Os 0.00 0.00 0.00; Ta 0.77 0.77 -2.16; Ta -1.82 -1.82 0.26; Ta -0.88 2.42 -0.40; Ta 2.42 -0.88 -0.40; Ta -2.44 0.55 -1.79; Ta 0.55 -2.44 -1.79; Ta 2.29 2.29 -0.48; Ta -0.94 -0.94 -3.67"}, "end of the exchange": {"energy_over_the_lowest_site_eV": 1.087, "nearest_neighbours_A": "1 Ta at 2.47, 1 Ta at 2.57, 2 Ta at 2.66, 1 Ta at 2.81", "height_over_the_clean_slab's_outermost_atom_A": -0.11, "most_displaced_atom_of_the_slab": "Ta, by 2.55 Å, with its neighbours 1 Os at 2.47, 2 Ta at 2.67, 1 Ta at 2.76, 1 Ta at 3.05 Å", "place": "in the place of the atom that it pushed out", "adatom's_Bader_charge_e": -1.49, "adatom's_Hirshfeld_moment_muB": 0.0, "change_in_the_work_function_eV": -0.19, "atoms_around_the_adatom_A": "Os 0.00 0.00 0.00; Ta -1.33 -1.33 1.60; Ta -1.50 -1.50 -1.44; Ta 1.77 -1.48 -1.33; Ta -1.48 1.77 -1.33; Ta 1.76 1.76 -1.29; Ta 0.15 0.15 -3.06; Ta 0.10 -3.12 0.23; Ta -3.12 0.10 0.23; Ta 0.13 3.44 0.13; Ta 3.44 0.13 0.13"}}, "clean_surface": {"work_function_eV": {"r²SCAN+rVV10": 3.9, "PBEsol": 3.87, "RPBE": 3.62}, "top_layer's_d_band_centre_from_the_Fermi_level_eV": {"r²SCAN+rVV10": {"Ta": 0.92}}}, "free_atom": {"moment_muB": {"r²SCAN+rVV10": 4.0, "PBEsol": 4.0, "RPBE": 4.0}}, "notes_on_the_results": {"doubts": ["For the saddle of the hop, the program warned in r²SCAN+rVV10 that it couldn't confirm the electronic state as the lowest."]}, "run_times": ["r²SCAN+rVV10 relaxation of a bulk metal in the DFT code (1 atoms): 12 s on 8 vCPUs (AMD EPYC).", "r²SCAN+rVV10 relaxation of a clean slab (96 atoms): 1,426 s on 16 vCPUs (AMD EPYC).", "search for sites and paths on the learned potential PET-MAD-S v1.6.0 (97 atoms): 119 s on 8 vCPUs (Intel Xeon).", "r²SCAN+rVV10 single points that steer the search in the DFT code, 4 runs (97 atoms): 37 to 52 s each on one H100.", "search for sites and paths on the learned potential PET-OMat-S v1.0.0, corrected to the DFT points so far, 3 runs (97 atoms): 161 to 231 s each on 8 vCPUs (AMD EPYC, Intel Xeon).", "r²SCAN+rVV10 points that settle a minimum, and its search for lower states, in the DFT code, 2 runs (97 atoms): 103 to 147 s each on one H100.", "r²SCAN+rVV10 points that settle a saddle, and its search for lower states, in the DFT code, 2 runs (97 atoms): 145 to 186 s each on one H100.", "r²SCAN+rVV10 single point of a clean slab, with the search for lower states, in the DFT code (96 atoms): 78 s on one H100.", "r²SCAN+rVV10 states of a free atom in the DFT code (1 atoms): 363 s on 8 vCPUs (AMD EPYC).", "r²SCAN+rVV10 single points for the adatom's vibrations in the DFT code, 2 runs (97 atoms): 45 to 97 s each on one H100.", "PBEsol relaxation of a bulk metal in the DFT code (1 atoms): 8 s on 8 vCPUs (AMD EPYC).", "PBEsol relaxation of a clean slab, 2 runs (96 atoms): 50 to 502 s each on 16 vCPUs (AMD EPYC).", "PBEsol single point of a clean slab, with the search for lower states, in the DFT code (96 atoms): 601 s on 16 vCPUs (AMD EPYC).", "PBEsol states of a free atom in the DFT code (1 atoms): 23 s on 8 vCPUs (AMD EPYC).", "PBEsol points that settle a minimum, and its search for lower states, in the DFT code (97 atoms): 43 s on one H100.", "PBEsol points that settle a saddle, and its search for lower states, in the DFT code, 2 runs (97 atoms): 48 to 50 s each on one H100.", "RPBE relaxation of a bulk metal in the DFT code (1 atoms): 9 s on 8 vCPUs (AMD EPYC).", "RPBE relaxation of a clean slab, 2 runs (96 atoms): 108 to 612 s each on 16 vCPUs (AMD EPYC, Intel Xeon).", "RPBE single point of a clean slab, with the search for lower states, in the DFT code (96 atoms): 774 s on 16 vCPUs (Intel Xeon).", "RPBE states of a free atom in the DFT code (1 atoms): 55 s on 8 vCPUs (AMD EPYC).", "RPBE points that settle a minimum, and its search for lower states, in the DFT code (97 atoms): 49 s on one H100.", "RPBE points that settle a saddle, and its search for lower states, in the DFT code, 2 runs (97 atoms): 83 to 111 s each on one H100."]}